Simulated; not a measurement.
{"formula": "BeCN2", "space_group": "I-42d", "property": "Seebeck coefficient against doping and temperature", "of": {"carriers": "holes"}, "method": {"name": "Boltzmann equation at a constant relaxation time, on r²SCAN's bands with spin–orbit coupling", "program": "The DFT code and BoltzTraP2 26.3.1"}, "notes": ["BoltzTraP2 interpolated the bands from 137 k-points that symmetry leaves distinct, and misses further points near the edges by about 1 meV.", "Each mass is that of one parabolic band with as many holes and the same conductivity or Seebeck coefficient.", "The values without an axis are for grains of all orientations side by side.", "While one sign of carrier conducts, the coefficient depends on how the relaxation time changes with energy, and not on its length. The second set of values has scattering in proportion to the density of states, which in doped crystals missed measurements by more, nearly always falling short, and sometimes had the wrong sign.", "Doping only moves the Fermi level in the static crystal's bands, which is crude at 10²¹ per cm³. Phonon drag and polarons are left out, and whether the crystal can be so doped or so heated isn't calculated.", "The remaining notes are on the crystal's structure and ground state.", "The gap in r²SCAN is typically 20 to 30% too narrow, by our tests."], "caution": "Some of these results are doubtful; see the notes after them.", "values": {"net_doping_per_cm3": [1e+18, 1e+19, 1e+20, 1e+21], "seebeck_coefficient_microvolt_per_K": {"300 K": [697, 499, 301, 116], "600 K": [774, 576, 378, 187], "900 K": [818, 620, 422, 227]}, "seebeck_coefficient_with_scattering_by_density_of_states_microvolt_per_K": {"300 K": [671, 473, 276, 89], "600 K": [742, 544, 346, 157], "900 K": [790, 591, 394, 201]}, "seebeck_coefficient_by_axis_microvolt_per_K": {"a": {"300 K": [712, 513, 314, 119], "600 K": [772, 574, 375, 179], "900 K": [807, 609, 410, 213]}, "c": {"300 K": [692, 493, 296, 114], "600 K": [775, 577, 379, 191], "900 K": [822, 624, 426, 232]}}, "conductivity_over_relaxation_time_1e18_per_ohm_m_s": {"300 K": [0.015, 0.15, 1.5, 14], "600 K": [0.014, 0.14, 1.4, 13], "900 K": [0.013, 0.13, 1.3, 12]}, "conductivity_over_relaxation_time_by_axis_1e18_per_ohm_m_s": {"a": {"300 K": [0.0061, 0.061, 0.61, 6.2], "600 K": [0.0057, 0.057, 0.57, 5.5], "900 K": [0.0051, 0.051, 0.51, 4.9]}, "c": {"300 K": [0.034, 0.34, 3.3, 30], "600 K": [0.03, 0.3, 2.9, 28], "900 K": [0.028, 0.28, 2.7, 27]}}, "fermi_level_below_the_valence_band_top_eV": {"300 K": [-0.15, -0.1, -0.03, 0.05], "600 K": [-0.35, -0.24, -0.11, 0.02], "900 K": [-0.57, -0.4, -0.21, -0.02]}, "conductivity_mass_in_electron_masses": {"300 K": [1.8, 1.8, 1.9, 2.0], "600 K": [2.1, 2.1, 2.1, 2.2], "900 K": [2.2, 2.2, 2.2, 2.3]}, "seebeck_mass_in_electron_masses": {"300 K": [4.8, 4.8, 4.8, 4.3], "600 K": [4.4, 4.4, 4.4, 4.3], "900 K": [4.1, 4.1, 4.1, 4.0]}, "highest_power_factor_over_relaxation_time_1e10_W_per_m_K2_s": {"300 K": 21, "600 K": 46, "900 K": 62}, "doping_at_that_power_factor_per_cm3": {"300 K": 5e+20, "600 K": 1e+21, "900 K": 1e+21}, "seebeck_coefficient_at_that_power_factor_microvolt_per_K": {"300 K": 164, "600 K": 187, "900 K": 227}, "gap_of_these_bands_eV": 4.89}, "structure": {"cell": {"a": 7.723, "c": 5.052}, "sites": [["Be", "8d", 0.0525, 0.25, 0.125], ["C", "8d", 0.5625, 0.25, 0.125], ["N", "16e", 0.0708, 0.6977, 0.3977]], "relaxed_in": "r²SCAN", "starting_structure": "a guess, made by putting other elements into another crystal's structure, and relaxing or resizing it with learned potentials"}, "ground_state": {"method": "r²SCAN", "program": "dft", "energy_above_hull_meV_per_atom": 61, "magnetic_order": "none"}, "notes_on_the_results": {"notes": ["The bands have a gap of 4.89 eV, against a gap of 4.89 eV without spin–orbit coupling.", "Within 0.3 eV of their top, the valence bands have maxima at a point near k = (0.08, 0, 0.42) (2 valleys, with one spin), at a point near k = (0, 0, 0.4) (2 valleys, with one spin), at the zone-boundary point k = (0.5, 0, 0.5) (4 valleys, 0.10 eV lower) and at a point near k = (0, 0, 0.52) (2 valleys, 0.22 eV lower). Here k is in the reciprocal axes of the conventional cell. Valleys with a barrier of under 15 meV between them count as one. Where the coupling parts the spins, a valley that is named for a point may lie beside it.", "The highest power factor is sought among the dopings of 10¹⁷ to 10²¹ per cm³ that give the coefficient the carriers' own sign, and leave the Fermi level within 0.5 eV of the gap. At 600 and 900 K it is still rising at one of those limits.", "The remaining notes are on the crystal's structure and ground state.", "The crystal lies 61 meV per atom above another structure of this formula, one from our own calculations in space group Cmc2_1."], "on_the_method": {"known_error": "In our only tests with gaps over 1 eV in r²SCAN, on three oxides and TiCoSb, whose gaps reach 2.2 eV, it fell short of all 14 measured coefficients, typically by a third."}}, "run_times": {"this_property": ["r²SCAN+SOC single point with band energies, 3 runs (16 atoms, 81 k-points): from 8 s (bands at 19 k-points) to 25 s (bands at 118 k-points) on 16 vCPUs (AMD EPYC), summing to 47 s.", "BoltzTraP2, band interpolation and Boltzmann transport (16 atoms, 20 bands, 137 irreducible k-points): 11 s on 4 vCPUs (Intel Xeon).", "BoltzTraP2, band interpolation and search for valleys (16 atoms, 20 bands, 137 irreducible k-points): 3 s on 4 vCPUs (Intel Xeon).", "Together these used 13 vCPU-minutes."]}}